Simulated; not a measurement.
{"formula": "Sc2O2S", "space_group": "P6_3/mmc", "property": "self-trapping of a carrier as a small polaron", "of": {"carrier": "hole"}, "method": {"name": "r²SCAN supercell at one k-point, searched from several distortions in PBEsol, with the carrier's self-interaction avoided by taking its energy from an orbital of the distorted, neutral cell and its forces from a run with a twentieth of it", "program": "VASP 6.6.1, with our DFT code for the permittivities", "known_error": "In 34 cases in oxides and halides, of which only three were free holes, it agreed with measurement on whether a carrier traps itself."}, "notes": ["A starting distortion around a single atom was calculated for S and O, and for no other element.", "The remaining notes are on the crystal's structure and ground state.", "The gap in r²SCAN is typically 20 to 30% too narrow, by our tests."], "structure": {"cell": {"a": 3.528, "c": 12.543}, "sites": [["Sc", "4f", "1/3", "2/3", 0.1065], ["O", "4f", "1/3", "2/3", 0.5652], ["S", "2b", 0, 0, 0.25]], "relaxed_in": "r²SCAN", "starting_structure": "a measured one from the Crystallography Open Database"}, "values": {"trapping_energy_eV": 0.0}, "ground_state": {"method": "r²SCAN", "program": "our DFT code", "energy_above_hull_meV_per_atom": 0, "magnetic_order": "none"}, "notes_on_the_results": {"notes": ["The supercell has 90 atoms, and its images lie 10.6 Å apart. In that cell, at one mean-value k-point, away from Γ, VASP relaxed four starting distortions with PBEsol, in which none bound the hole, and then the likeliest of them with r²SCAN. In r²SCAN, at that k-point, the undistorted cell's highest filled orbital is 78% on S, 11% on Sc and 11% on O, counting only what lies within spheres about the atoms.", "No self-trapped hole was found. From the likeliest starting structure it spread too far to count as localised in both functionals, even when the forces that it exerts on the atoms were artificially increased. So the trapping energy is given as 0. A large polaron, wider than the cell, isn't ruled out."]}, "run_times": {"this_property": ["Our DFT code, r²SCAN single point (10 atoms, 98 k-points): 7 s on 4 vCPUs (AMD EPYC).", "Our DFT code, r²SCAN DFPT Γ-point phonons, permittivity and Born charges with their ground state (10 atoms, 98 k-points, further k-points of its own for the field's response): 21 s on 16 vCPUs (AMD EPYC).", "pydefect, finite-size charge corrections, 2 runs: 3 s each on 4 vCPUs (AMD EPYC)."]}}